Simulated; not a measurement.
{"formula": "MoMnAlC", "space_group": "P-3m1", "property": "plasma frequency and Fermi velocity", "method": {"name": "r²SCAN", "program": "The DFT code and BoltzTraP2 26.3.1", "known_error": "In our tests on 28 metals, its plasma frequencies missed the measured ones by 13% in the median and were mostly too high, most of all in the magnets Fe and FeSn, at 1.7 and 2.6 times the measured."}, "notes": ["BoltzTraP2 interpolated the bands from 368 irreducible k-points. The sums over the Fermi surface are at 300 K, without spin–orbit coupling. The plasma frequency is Drude's, unscreened. All electrons are taken to have one mean free path λ, which isn't calculated. Correlations that make electrons heavier are left out.", "These are the figures of the magnetic order that is given, and can change much with that order.", "The remaining notes are on the crystal's structure and ground state.", "r²SCAN can give a metal moments that are too large, or that the real one lacks, and can choose the wrong order."], "values": {"plasma_frequency_eV": 3.72, "rms_fermi_velocity_1e5_m_per_s": 4.45, "resistivity_times_mean_free_path_1e-16_ohm_m2": 18.1, "lowest_plasma_frequency_eV": 0.75, "highest_plasma_frequency_eV": 4.53, "resistivity_times_mean_free_path_along_best_axis_1e-16_ohm_m2": 12.3, "resistivity_times_mean_free_path_along_worst_axis_1e-16_ohm_m2": 270}, "structure": {"cell": {"a": 2.944, "c": 13.092}, "sites": [["Mo", "2d", "1/3", "2/3", 0.0954], ["Mn", "2d", "1/3", "2/3", 0.42], ["Al", "2d", "1/3", "2/3", 0.7405], ["C", "1a", 0, 0, 0], ["C", "1b", 0, 0, 0.5]], "relaxed_in": "r²SCAN", "starting_structure": "a calculated one from the Open Quantum Materials Database"}, "ground_state": {"method": "r²SCAN", "program": "dft", "energy_above_hull_meV_per_atom": 54, "magnetic_order": "antiferromagnetic"}, "notes_on_the_results": {"notes": ["The plasma frequency is 4.53 eV in the ab plane and 0.75 along c, with a root mean square of 3.72. On their own k-mesh, these sums have 0.33 states per eV and atom at the Fermi level.", "The resistivity times λ is 12.3 × 10⁻¹⁶ Ω m² in the ab plane and 270 along c, with a harmonic mean of 18.1."]}, "run_times": {"this_property": ["r²SCAN single point with band energies, 5 runs (16 atoms, 578 k-points, spin-polarised): from 11 s (bands at 60 k-points) to 40 s (bands at 320 k-points) on 16 vCPUs, summing to 2.2 min.", "BoltzTraP2, band interpolation and Boltzmann transport, 3 runs (16 atoms, 18 bands): from 7 s (122 irreducible k-points) to 9 s (368 irreducible k-points) on 4 vCPUs (AMD EPYC), summing to 25 s.", "Together these used 37 vCPU-minutes."]}}